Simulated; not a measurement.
{"formula": "Ce3Al4Si6", "space_group": "P-3m1", "property": "magnetic moments under pressure", "method": {"name": "r²SCAN, from cells of slightly less and more volume with the shape and atoms relaxed, at 0 K", "program": "dft", "known_error": "In our tests of r²SCAN on three strongly magnetic metals, the net moment's fall with pressure was within 12% of the measured one in two of them, but three times too small in YFe₂, and in 29 crystals whose d ln m/d ln V was 1 or more, another meta-GGA found no magnetic order in half, and typically differed by a factor of two in the rest."}, "notes": ["The remaining notes are on the crystal's structure and ground state.", "r²SCAN leaves the 4f electron of trivalent Ce at the Fermi level, which can make an insulator a metal. A partly filled 4f shell has several states in r²SCAN, and a calculation can end in one that is up to 0.1 eV per atom above the lowest.", "r²SCAN can give a metal moments that are too large, or that the real one lacks, and can choose the wrong order."], "caution": "Some of these results are doubtful; see the notes after them.", "structure": {"cell": {"a": 4.167, "c": 18.148}, "sites": [["Ce", "1a", 0, 0, 0], ["Ce", "2c", 0, 0, 0.3888], ["Al", "2d", "1/3", "2/3", 0.1413], ["Al", "2d", "1/3", "2/3", 0.7557], ["Si", "2d", "1/3", "2/3", 0.2813], ["Si", "2d", "1/3", "2/3", 0.5038], ["Si", "2d", "1/3", "2/3", 0.8964]], "relaxed_in": "r²SCAN", "starting_structure": "a calculated one from the Materials Project"}, "values": {"log_moment_slope_with_log_volume": null, "hydrostatic_bulk_modulus_GPa": null}, "ground_state": {"method": "r²SCAN", "program": "dft", "energy_above_hull_meV_per_atom": 0, "magnetic_order": "ferromagnetic", "kind_of_order_is_decided_in_this_method": false}, "notes_on_the_results": {"notes": ["Under pressure the cell's shape doesn't follow smoothly, so the numbers that follow may be far off, and don't count as results. With 2% less and more volume (steps of 0.02 in ln V), and the shape and atoms relaxed, in the same magnetic order, the pressure changes by +2.79 and −3.11 GPa, which is a bulk modulus of 147 GPa. Each 1% of volume changes a by 0.27% and c by 0.46%. The integral of the spin density's size, which is 0.26 μB per atom, changes by −1.98% when squeezed and by +1.41% when stretched, so d ln m/d ln V is 0.85. The net moment changes by −0.057 and +0.037 μB per formula unit.", "Its elastic constants didn't settle whether the structure is mechanically stable, and these results are for it with its symmetry kept.", "The remaining notes are on the crystal's structure and ground state.", "The magnetic order is undecided, since the lowest states are too close to rank with confidence.", "A distortion to a lower symmetry shifts atoms by up to 0.01 Å, which is averaged out in the structure that is given."]}, "run_times": {"this_property": ["r²SCAN relaxation in a fixed cell, with its SCF unconverged, 7 runs (26 atoms, 160 k-points, spin-polarised): 5.7 to 8.2 min each on 16 vCPUs (AMD EPYC), summing to 48 min.", "r²SCAN relaxation in a fixed cell, 7 runs (26 atoms, 160 k-points, spin-polarised): from 17 min (4 steps) to 31 min (5 steps) on 32 vCPUs (AMD EPYC), summing to 2.9 h.", "r²SCAN relaxation in a fixed cell, 2 runs (26 atoms, 160 k-points, spin-polarised, 4 steps): 8.5 to 9.6 min each on 16 vCPUs (AMD EPYC).", "Together these used 111 vCPU-hours."]}}